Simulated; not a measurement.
{"formula": "Li3BaFeN3", "space_group": "R-3", "property": "band gap", "method": {"name": "HSE06, without phonons or spin–orbit coupling", "program": "dft", "known_error": "In our tests on 44 magnetic insulators of 3d metals, HSE06 missed the measured gap, mostly an edge of absorption, by 0.7 eV on average, and was usually too wide."}, "notes": ["Whether the gap is direct is judged in the zone of the magnetic cell, which is twice as large as the crystal's primitive cell and folds its bands.", "HSE06 can open a false gap in a magnetic chalcogenide, pnictide or intermetallic compound of V, Cr, Fe, Co or Ni that is really a metal, or make a real gap far too wide: in one of our tests three times the measured one.", "The remaining notes are on the crystal's structure and ground state.", "r²SCAN can choose the wrong magnetic order, or give one to a crystal that really has none."], "values": {"band_gap_eV": 2.46, "gap_type": "direct", "least_direct_gap_eV": 2.46}, "structure": {"cell": {"a": 5.891, "c": 20.662}, "sites": [["Li", "18f", 0.0389, 0.2948, 0.1994], ["Ba", "6c", 0, 0, 0.3436], ["Fe", "6c", 0, 0, 0.0878], ["N", "18f", 0.0057, 0.2933, 0.0962]], "relaxed_in": "r²SCAN", "starting_structure": "a calculated one, made by putting other elements into a structure from the Materials Project or the Crystallography Open Database and relaxing it with the learned potential PET-OMat"}, "ground_state": {"method": "r²SCAN", "program": "dft", "energy_above_hull_meV_per_atom": 17, "band_gap_eV": 1.18, "magnetic_order": "antiferromagnetic"}, "run_times": {"this_property": ["HSE06 single point with band energies (32 atoms, 25 k-points, bands at 4 k-points, spin-polarised): 2.3 min on 16 vCPUs (Intel Xeon)."]}}